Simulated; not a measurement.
{"formula": "C10H10Cl2CoN2O2", "space_group": "C2/c", "property": "effective masses", "method": {"name": "r²SCAN+rVV10 without spin–orbit coupling or phonons, as the bare bands' conductivity masses, averaged over each edge's carriers at 300 K", "program": "The DFT code and BoltzTraP2 26.3.1"}, "notes": ["A carrier's mass is the harmonic mean over directions.", "The distance to the next band is the least at one k-point, among the states within 0.1 eV of the edge.", "A density-of-states mass is that of one band with both spins which would hold as many carriers.", "The moments are held in their order, which a real crystal may have lost at 300 K. Another order, even of nearly the same energy, can halve or double a heavy mass.", "Values are capped at 50 mₑ. A heavier mass is only rough, and the interpolation's noise can make it far too light.", "Coordinates of k are in the reciprocal axes of the conventional cell.", "The remaining notes are on the crystal's structure and ground state.", "Without a U, the gap in r²SCAN+rVV10 of a compound with moments on an open d shell can be several times too narrow.", "r²SCAN+rVV10 can choose the wrong magnetic order, or give one to a crystal that really has none."], "caution": "Some of these results are doubtful; see the notes after them.", "values": {"electron_mass_mₑ": 10, "electron_masses_by_direction_mₑ": {"at 6° from the normal to the bc plane": 6.0, "along b": 13, "at 6° from c": 18}, "electron_density_of_states_mass_mₑ": 5.9, "effective_density_of_conduction_states_at_300_K_per_cm3": 3.6e+20, "conduction_bottom_at": "near k = (0.33, 0, −0.54)", "distance_to_the_next_conduction_band_of_its_spin_eV": 0.0, "distance_to_the_conduction_bottom_of_the_other_spin_eV": 0.57, "hole_mass_mₑ": 13, "hole_masses_by_direction_mₑ": {"at 13° from c": 5.0, "at 13° from the normal to the bc plane": 27, "along b": "over 50"}, "hole_density_of_states_mass_mₑ": 8.6, "effective_density_of_valence_states_at_300_K_per_cm3": 6.3e+20, "valence_top_at": "zone-boundary point k = (0.5, 0.5, −0.5)", "distance_to_the_next_valence_band_of_its_spin_eV": 0.0, "distance_to_the_valence_top_of_the_other_spin_eV": 0.91}, "structure": {"cell": {"a": 12.905, "b": 11.083, "c": 8.557, "beta": 108.27}, "sites": [["N", "8f", 0.1726, 0.2165, 0.2425], ["H", "8f", 0.0823, 0.3738, 0.5053], ["H", "8f", 0.1002, -0.0122, 0.4382], ["H", "8f", 0.1559, 0.4002, 0.2727], ["H", "8f", 0.1829, 0.0316, 0.218], ["H", "8f", 0.204, 0.2311, 0.1487], ["Co", "4e", 0, 0.7307, 0.25], ["C", "8f", 0.0875, 0.1769, 0.4976], ["C", "8f", 0.1036, 0.2954, 0.4459], ["C", "8f", 0.1159, 0.0798, 0.4101], ["C", "8f", 0.1449, 0.3118, 0.3188], ["C", "8f", 0.159, 0.1022, 0.2867], ["O", "8f", 0.0494, 0.155, 0.6168], ["Cl", "8f", 0.1401, 0.3795, 0.9118]], "relaxed_in": "r²SCAN+rVV10", "starting_structure": "a measured one from the Crystallography Open Database"}, "ground_state": {"method": "r²SCAN+rVV10", "program": "dft", "energy_above_hull_meV_per_atom": 202, "magnetic_order": "ferromagnetic", "kind_of_order_is_decided_in_this_method": false}, "notes_on_the_results": {"notes": ["The valence band comes within 0.02 eV of its top at a point near k = (0.33, 0, −0.54) too.", "Holes, whose edge lies at the zone-boundary point k = (0.5, 0.5, −0.5): 4.95 mₑ at 13° from c, 27.4 at 13° from the normal to the bc plane and 880 along b, with a harmonic mean of 12.5. Their band comes within 0.02 eV of that edge at a point near k = (0.33, 0, −0.54), where the gap counts as direct. Their density-of-states mass, that of one band with both spins which would hold as many carriers as all their valleys do, is 8.59 mₑ. At the edge's own wavevector, the next band of its spin lies 0.05 eV lower. Among the states within 0.1 eV of the edge, that vertical distance falls to zero. The other spin's edge lies about 0.91 eV lower.", "The gap of these bands, 1.99 eV, is well under HSE06's, 4.02, but HSE06 can overstate the gaps of such compounds, so either may be the nearer.", "The remaining notes are on the crystal's structure and ground state.", "Its volume ends 6% smaller than in the measured structure from which it began. The calculation leaves out thermal and zero-point expansion.", "The magnetic order is undecided, since the lowest states are too close to rank with confidence."], "on_the_method": {"known_error": "We have no test on magnets or on crystals of molecules or on bands as narrow as its electrons' and holes', whose masses depend strongly on the functional, and whose real carriers often hop as small polarons."}}, "run_times": {"this_property": ["r²SCAN+rVV10 single point with band energies, 6 runs (54 atoms, 75 k-points, spin-polarised): from 26 s (bands at 33 k-points) to 1.9 min (bands at 320 k-points) on 16 vCPUs (AMD EPYC), summing to 6.3 min.", "BoltzTraP2, band interpolation and Boltzmann transport (54 atoms, 8 bands, 218 irreducible k-points): 4 s on 4 vCPUs (Intel Xeon).", "Together these used 1.7 vCPU-hours."]}}